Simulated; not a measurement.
{"formula": "MoSe2", "space_group": "P6_3/mmc", "property": "a calculation that gave no result", "of": {"calculation": "a search for hops in a learned potential", "settings": {"ion": "Se", "by": "interstitial"}}, "method": {"name": "a search for hops in a learned potential, for the crystal as relaxed in r²SCAN+rVV10", "program": "UPET 0.3.1, and the DFT code"}, "notes": ["The remaining notes are on the crystal's structure and ground state.", "A real form can lie above another if it is made at high pressure or temperature. DFT can also misrank two forms, as r²SCAN puts rutile above anatase, and hcp Co above bcc."], "caution": "The crystal's structure or ground state is in some doubt; see the notes after the results.", "structure": {"cell": {"a": 3.309, "c": 13.224}, "sites": [["Mo", "2b", 0, 0, 0.25], ["Se", "4f", "1/3", "2/3", 0.1248]], "relaxed_in": "r²SCAN+rVV10", "starting_structure": "a calculated one from the Materials Project"}, "ground_state": {"method": "r²SCAN+rVV10", "program": "dft", "energy_above_hull_meV_per_atom": 6, "magnetic_order": "none"}, "notes_on_the_results": {"notes": ["No barrier is given for interstitial Se, since the search in the learned potential failed to reach the saddle of a hop that may decide the barrier, and a second search, in PET-OMat, gave no sound path either. So DFT had no sound path to calculate. The search ran in the learned potential PET-MAD, in a supercell of 54 atoms that repeats every 9.9 Å, with the crystal's lattice held. The interstitial and its saddles were then relaxed again in a cell of 324 atoms (17.2 Å), whose energies are given. The potential has no notion of charge. The interstitial is at (0.00, 0.50, 0.00), with 2 Se at 2.35 Å. Energies are counted from the interstitial's lowest form. The lowest hops are one of 1.64 Å along a, with its saddle at 0.23 eV; one in which 2 atoms move together, by 3.82 and 3.01 Å, at 1.44 eV; one in which 2 atoms move together, by 5.05 and 1.91 Å, at 1.60 eV in the smaller cell; one in which 2 atoms move together, by 3.02 and 3.01 Å, at 1.64 eV (1.33 in the smaller cell). A saddle that is given only for the smaller cell couldn't be followed into the larger. Of 29 candidate hops, 7 were followed to a saddle, and 3 of those proved to be several hops in a row. As the potential relaxes them, without DFT, the hops that it followed to a saddle cross the crystal in the ab plane at 0.23 eV, which is at best an upper limit. That figure doesn't count as a value. Halfway along, and roughly relaxed by the potential in the smaller cell, one hop whose saddle wasn't reached lies at 3.39 eV. The search broke down there, so that is no result. The search was then repeated with PET-OMat as the potential. As the potential relaxes them, without DFT, the hops that it followed to a saddle cross the crystal in the ab plane at 0.36 eV. That figure doesn't count as a value. Every barrier, place, length and energy here, but the perfect crystal's, comes from structures that the learned potential relaxed and DFT didn't. Fixed settings of the search for hops, unless a run says otherwise: BFGS relaxes the defect's forms to 0.015 eV/Å or for 150 steps, whichever comes first. A band starts with 5 to 9 images between its ends, and has springs of 1 eV/Å² and the improved tangent. FIRE moves it to 0.3 eV/Å or for 25 steps, and then, with its top image climbing and looser limits for the others, to 0.04 eV/Å or for 80 steps. A band that passes a resting place is split there. A top image that hasn't settled is then moved on its own, by BFGS. A hop is given up if its ends relax to other places, if over 0.12 eV/Å is left on its top image, or if an atom jumps over 2.2 Å between images. In a larger cell BFGS relaxes each form and saddle to 0.01 eV/Å or for 110 steps, with a saddle kept from moving along its band. Any band still running 120 minutes into the search is stopped, and so is any relaxation at 180 minutes. Within one search, any second potential only recalculates the energies, with no atom moved, and its figures aren't given here.", "The remaining notes are on the crystal's structure and ground state.", "The crystal lies 6 meV per atom above another structure of this formula, one from the Materials Project in space group R3m.", "At its size, the gap in r²SCAN+rVV10 is typically 20 to 40% too narrow, by our tests, and can be under half the real one."]}, "run_times": {"this_calculation": ["The learned potential PET-MAD, relaxations and nudged elastic bands for an interstitial's hops (55 atoms, at least 7 paths, minima and saddles relaxed again with 325 atoms): 21 min on 16 vCPUs (Intel Xeon).", "The learned potential PET-OMat, relaxations and nudged elastic bands for an interstitial's hops (55 atoms, at least 10 paths, minima and saddles relaxed again with 325 atoms): 28 min on 16 vCPUs (AMD EPYC).", "Together these used 13 vCPU-hours."]}}